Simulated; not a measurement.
{"formula": "CsHoCoSe3", "space_group": "Cmcm", "property": "relaxed structure and formation energy", "method": {"name": "r²SCAN+rVV10", "program": "our DFT code", "known_error": "On compounds with a large volume per atom in our tests, it missed measured formation enthalpies by 0.06 eV per atom and volumes by 1.7% on average. Its competing phases and elements may have used any of our builds. Put on one zero, their energies agreed within 0.13 meV per atom in nine of ten, but about one magnetic run in fifty ended in another state."}, "notes": ["A learned potential took the relaxation's first steps, and DFT finished it. No distortion of lower symmetry was looked for, except any that an order of spins or orbitals brings, so the crystal may be unstable against one.", "The hull is built from a list of measured and predicted phases of these elements, in the same method. Most of those were relaxed by a learned potential and then loosely by DFT, which in a few left the potential's cell as it was.", "A label such as Se1 counts that element's sites, in the structure's order.", "Our list of phases has no other structure of this formula, so none was compared.", "Ho is calculated as trivalent, with its 4f electrons held in the core, so their moment and levels are left out. Its PAW file is pslibrary's, regenerated with an added f projector that was set by agreement with VASP.", "Holding 4f in the core leaves false steps in formation energy from one lanthanide to the next. The energy above the hull mostly cancels these steps. A frozen 4f shell overstates the lanthanides' contraction. In our r²SCAN tests against measured cells, insulators' volumes were typically 2% too large with Pr or Nd and 1 to 2% too small with Dy to Tm, against 0.5% too large with Y, La or Lu.", "Its gap is called direct or indirect in the zone of the magnetic cell, which is twice as large as the crystal's primitive cell and folds its bands.", "r²SCAN's large moments can open a gap in a chalcogenide or pnictide of Fe, Co or Ni that is really a metal, as FeSe is, though a real gap may also be over twice as wide.", "r²SCAN+rVV10 can choose the wrong magnetic order, or give one to a crystal that really has none."], "values": {"formation_energy_eV_per_atom": -1.477, "energy_above_hull_meV_per_atom": 0, "band_gap_eV": 0.98, "gap_is_direct": true, "least_direct_gap_eV": 0.98, "density_g_per_cm3": 5.69, "volume_Å3_per_atom": 28.87, "magnetic_order_without_4f_moments": "antiferromagnetic", "kind_of_order_is_decided_in_this_method": true, "net_moment_without_4f_moments_μB_per_formula_unit": 0.0, "dimensions_of_bonding": 3, "is_polar": false, "nearest_neighbours_Å": {"Co–Se": 2.4, "Ho–Se": 2.82, "Cs–Se": 3.59}, "neighbours": {"Cs": "8 Se (2 at 3.59, 4 at 3.65 and 2 at 3.87 Å)", "Ho": "6 Se (2 at 2.82 and 4 at 2.84 Å) [HoSe₆ octahedron]", "Co": "4 Se (2 at 2.40 and 2 at 2.47 Å) [CoSe₄ tetrahedron, angles 108 to 115°]", "Se1": "2 Co at 2.47 Å (111° apart), 2 Ho at 2.82 Å and 2 Cs at 3.59 Å", "Se2": "1 Co at 2.40 Å, 2 Ho at 2.84 Å and 3 Cs (2 at 3.65 and 1 at 3.87 Å)"}, "shortest_distances_of_other_pairs_Å": {"Ho–Co": 3.42}, "lowest_mixture_of_other_formulas": [{"formula": "CsHoSe2", "space_group": "P6_3/mmc", "share_of_atoms": 0.667, "formation_energy_eV_per_atom": -2.042, "structure_is_by_analogy": true}, {"formula": "Co3Se4", "space_group": "Fd-3m", "share_of_atoms": 0.292, "formation_energy_eV_per_atom": -0.346, "structure_is_from": "the Materials Project"}, {"formula": "Co", "share_of_atoms": 0.042}], "energy_above_that_mixture_meV_per_atom": -15}, "structure": {"cell": {"a": 4.074, "b": 15.809, "c": 10.758}, "sites": [["Cs", "4c", 0, 0.2598, 0.25], ["Ho", "4a", 0, 0, 0], ["Co", "4c", 0, 0.5356, 0.25], ["Se", "4c", 0, 0.9468, 0.25], ["Se", "8f", 0, 0.3824, 0.5618]], "relaxed_in": "r²SCAN+rVV10", "before_relaxation": {"source": "a calculated one from the Materials Project", "space_group": "Cmcm", "cell": {"a": 4.108, "b": 16.257, "c": 10.863}, "sites": [["Cs", "4c", 0, 0.2596, 0.25], ["Ho", "4a", 0, 0, 0], ["Co", "4c", 0, 0.5338, 0.25], ["Se", "4c", 0, 0.9471, 0.25], ["Se", "8f", 0, 0.3857, 0.5652]]}}, "notes_on_the_results": {"notes": ["Through its 6 Se, Ho shares edges with 2 Ho and 4 Co, and corners with 2 Ho (Ho–Se–Ho 145°). Through its 4 Se, Co shares edges with 4 Ho, and corners with 2 Co (Co–Se–Co 111°). That count leaves out Cs.", "The formation energy is relative to bcc Cs, hcp Ho (taken without spin, though weak 5d moments would lower that metal by about 20 meV per atom in r²SCAN with 4f frozen), ferromagnetic fcc Co (lower in r²SCAN+rVV10 than its usual form) and trigonal Se.", "The relaxed crystal is itself among the listed phases, one from the Materials Project, and the Materials Project or the COD lists a sample in its space group."]}, "run_times": {"relaxation_and_ground_state": ["The learned potential PET-OMat, first guess at the structure, which DFT may not use (12 atoms): 12 s on 4 vCPUs (Intel Xeon).", "Our DFT code, r²SCAN+rVV10 single point, 2 runs (12 atoms): 16 s (81 k-points, light settings) and 28 s (48 k-points, spin-polarised) on 4 vCPUs (AMD EPYC).", "Our DFT code, r²SCAN+rVV10 single point, 14 runs (spin-polarised): from 9 s (12 atoms, 81 k-points, light settings) to 48 s (24 atoms, 60 k-points) on 16 vCPUs (AMD EPYC), summing to 4.7 min.", "Our DFT code, r²SCAN+rVV10 relaxation, 3 runs (spin-polarised): from 20 s (12 atoms, 81 k-points, 5 steps) to 29 s (24 atoms, 16 k-points, 5 steps) on 16 vCPUs (AMD EPYC), summing to 77 s.", "Our DFT code, r²SCAN+rVV10 single point with band energies, 3 runs (24 atoms, 60 k-points, spin-polarised): from 73 s (bands at 30 k-points) to 1.8 min (bands at 77 k-points) on 16 vCPUs, summing to 4.3 min.", "Together these used 2.8 vCPU-hours."]}}